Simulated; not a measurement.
{"formula": "Sc2Co2Si2C", "space_group": "C2/m", "property": "optical response and colour of a metal", "method": {"name": "r²SCAN", "program": "dft", "known_error": "In our tests on 21 metals, its reflectance near 633 nm missed the measured one by 4 percentage points in the median, but by 19 to 28 in copper, TiN and AuAl₂, and in an earlier test by 38 in VN."}, "notes": ["The spectrum is that of independent particles, without local fields or spin–orbit coupling. The free electrons' damping isn't calculated, but taken as 0.1 eV. The transitions between bands are smeared by 0.1 eV, and their lifetimes, which would smooth peaks and dips, are left out.", "A reflectance is a flat surface's at normal incidence, and the colour is that of its mirror reflection in daylight. They and ε are means over polarisations. The film is free-standing and has that mean ε, and the sunlight is AM1.5G. The sphere is far smaller than the wavelength, and a value for a range is a mean over photon energy.", "The lowest plasmon is taken as the first energy at which ε₁ rises through zero with an ε₂ under 2, or under 5 if that zero is sharp. The strongest peak of energy loss can lie far higher. Over 8 eV ε₁ often grazes zero, so the plasmon can be many eV wide, and another zero could have counted. Its energy hasn't been tested against measurement.", "The remaining notes are on the crystal's structure and ground state.", "r²SCAN puts the magnetic metals Cr, Fe and Co too low in energy beside many of their compounds, so one that has been made can seem unstable, most of all where that element is among its competing phases."], "values": {"unscreened_plasma_energy_of_free_electrons_eV": 3.14, "least_unscreened_plasma_energy_over_polarisations_eV": 2.5, "polarisation_of_plasmon_and_onset": "in the direction in which the crystal conducts best", "lowest_plasmon_eV": 17.88, "interband_onset_eV": null, "reflectance_percent": {"450 nm": 46, "550 nm": 45, "633 nm": 46, "650 nm": 45}, "permittivity_at_633_nm": {"ε1": 4.1, "ε2": 15}, "interband_ε2": {"0.5 eV": 56, "0.75 eV": 46, "1 eV": 32, "1.25 eV": 23, "1.5 eV": 17, "2 eV": 15, "3 eV": 13, "5 eV": 9.0}, "colour_CIELAB": {"L*": 73, "a*": 1, "b*": -1, "C*": 1}, "sunlight_absorbed_by_an_opaque_piece_percent": 48, "daylight_through_a_10_nm_film_percent": 30, "width_of_hyperbolic_range_eV": 0.0, "absorption_of_a_small_sphere_in_water_um2_per_um3": {"400 to 700 nm": 15, "700 to 1350 nm": 6.6}, "mean_interband_ε2_from_800_to_2500_nm": 34}, "structure": {"cell": {"a": 10.116, "b": 3.683, "c": 6.44, "beta": 128.25}, "sites": [["Sc", "4i", 0.4364, 0, 0.7078], ["Co", "4i", 0.202, 0, 0.0923], ["Si", "4i", 0.1498, 0, 0.6901], ["C", "2a", 0, 0, 0]], "relaxed_in": "r²SCAN", "starting_structure": "a calculated one from the Alexandria database"}, "ground_state": {"method": "r²SCAN", "program": "dft", "energy_above_hull_meV_per_atom": 30, "magnetic_order": "none"}, "notes_on_the_results": {"notes": ["The free electrons' plasma energy is 3.14 eV (3.7 at 55° from a, 3.1 along b and 2.5 at 17° from c). The plasmon is given for light polarised in the direction in which the crystal conducts best. That polarisation's ε₁ first rises through zero at 1.54 eV, but with an ε₂ of 19 that is too damped to count as a plasmon. The lowest zero that is sharp, or has little loss, is the plasmon at 17.88 eV.", "For light polarised in the direction in which the crystal conducts best, the ε₂ of the transitions between bands is already over 1 at 0.3 eV, the lowest energy that is looked at, so no onset is given. A clear window, in which it stays under 1 just above the plasmon, is looked for only where the plasmon lies under 5 eV.", "At 633 nm, by axis, ε is 0.97 + 20i nearly perpendicular to the bc plane, 2.0 + 14i along b and 9.4 + 12i at 4° from c. Depending on the polarisation, the reflectance runs from 39 to 52%, a contrast of 13 points.", "The absorption of a small sphere of it in water has no strong, clear peak between 0.5 and 5 eV, but rises to 52 μm² per μm³ by 5 eV. The sphere's plasmon needs ε₁ near −3.5 and a small ε₂.", "From 2.28 eV to 6.17 eV, ε₁ is negative for one polarisation and positive for another, and that is the widest of several such stretches. But to count as hyperbolic it has to be larger in size than ε₂ in both, and no such range is 0.05 eV wide. Within that stretch it comes nearest at 2.80 eV, where ε is −4.2 + 15i nearly perpendicular to the bc plane and 6.8 + 15i at 3° from c."]}, "run_times": {"this_property": ["r²SCAN single point with independent-particle optics (7 atoms, 672 k-points, 336-point k-mesh for the optics, 85 bands, k·p interpolation between the k-points): 2.1 min on 4 vCPUs (AMD EPYC)."]}}